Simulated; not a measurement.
{"property": "adsorption energy", "adsorbate": "CO2", "adsorbate_name": "carbon dioxide", "adsorbate_formula": "CO2", "surface": "θ-TaN(0001), with a full layer of NH in the places of the next N", "series": ["Adsorption of oxidants on θ-TaN(0001), with a full layer of NH in the places of the next N, changing the oxidant", "Adsorption of CO2 on NHx-ended nitrides, changing the nitride"], "definition": "The energy of the slab with one adsorbate, less those of the relaxed clean slab and the free adsorbate, so that a negative one means binding. It has no zero-point, thermal or spin–orbit term.", "method": "Plane-wave PAW DFT, with a dipole correction and Gaussian smearing of 0.2 eV, extrapolated to none. r²SCAN+rVV10 relaxed the slabs at a cutoff of 570 eV with a shifted 2×2 mesh, and their energies are single points with a shifted 3×3 mesh. rev-vdW-DF2 and vdW-DF2 each relaxed the lowest structure and its references again, with no search of its own (so a looser form may be lower in it) and with the slab scaled to its own lattice, at 510 eV (570 for vdW-DF2). The free adsorbate is in a box, at Γ with 0.01 eV of smearing. The DFT code's cutoffs are the middle of a smooth edge, and its single points have its search for lower electronic states. The slab's runs have no spin.", "slab": "The slab was cut from the bulk crystal, with 7 atomic layers, and Ta outermost on both sides. The lowest 3 are held at the bulk's places. Its cell has 48 Ta, 48 N and 12 H, and one adsorbate on one side, which is 1.12 per nm².", "search": "The learned potential PET-MAD with D3 and another learned potential proposed poses from 208 starts and 24 further moves. DFT took a few steps in 10 trials, and went on to relax 5. The search was for the whole molecule, and didn't look for its reactions, whose products may lie much lower. Starts were put in contact, so a barrier may lie between the gas and a structure here.", "known_errors": "This sort of face wasn't checked against measurements. On others r²SCAN+rVV10 mostly bound small adsorbates too strongly, with mean errors of 23% for atoms, radicals and CO on bare metals, 31% for other molecules there and 41% on bare conducting compounds. Against the RPA on its own structures, on Cu, Ru, Mo and TiN, r²SCAN+rVV10 bound molecules more strongly by 0.42 eV on average (44%, in 38 cases), and atoms and radicals by 0.45 eV (12%, in 17). rev-vdW-DF2 did so by 21% and 13%. In 70 random cases, two searches that were at least as thorough as this one differed by over 0.05 eV in five (by up to 1.2 eV, or about 50%), and in a sixth only one of them found a minimum with the molecule whole. So a lower structure is missed in a few per cent or more. In 25 cases, 1.3 to 2 times the area moved the energy by 0.02 eV on average (1%), and 0.19 at most. On ten metallic faces two more held layers moved CO's and O's energies by 0.06 eV on average (2%), and by 0.13 at most.", "notes": ["θ-TaN has the structure of WC, and isn't the usual hexagonal phase, ε. Barrier films are mostly cubic or amorphous. The full, ordered layer is an idealised ending."], "adsorption_energy_eV": {"r²SCAN+rVV10": -0.2, "rev-vdW-DF2": -0.15, "vdW-DF2": -0.18}, "agreement": "The 3 functionals agree on the sign. They span 0.05 eV, or 25% of r²SCAN+rVV10's value.", "in_r²SCAN+rVV10": {"geometry": {"about": "A bond here is a distance within 0.4 Å of the sum of two covalent radii, or 0.3 Å with H.", "binding": "No atom of it is within bonding distance of the surface, and it has no ordinary hydrogen bond.", "pair_that_comes_nearest_to_a_bond_ang": {"adsorbate O to surface H": 2.44}, "height_of_its_lowest_C_over_the_outermost_N_ang": 3.11, "its_most_changed_bonds_free_and_adsorbed_ang": {"C–O": [[1.16, 1.161], [1.16, 1.161]]}, "largest_move_in_the_slab_but_for_H_ang": {"N": 0.01}, "shortest_distance_to_its_periodic_images_ang": 8.22}, "parts_of_the_energy_eV": {"straining_the_slab": 0.01, "straining_the_adsorbate": 0.0, "joining_the_two_in_those_shapes": -0.21}, "rVV10's_term_within_the_whole_eV": -0.14, "bader_charges_e": {"net_on_the_adsorbate's_atoms": -0.02}, "dipole_of_the_free_adsorbate_debye": 0.0, "work_function_clean_and_covered_eV": [2.97, 2.98], "vibrations": {"about": "Harmonic and unscaled. The slab is fixed. Modes against the surface are rough, and those under 100 cm⁻¹ aren't listed.", "free_per_cm": [2416, 1361, 668, 668], "adsorbed_per_cm": [2401, 1356, 657, 647], "change_of_zero_point_energy_on_adsorption_eV": 0.01}, "other_relaxed_structures": [{"binding": "It is split into CHNO (with NH from the slab, with no bond to the surface) and O (bonded to the surface's Ta). Within the adsorbate 1 C–O bond opened. Within the slab 3 Ta–N bonds opened.", "energy_from_the_same_zero_eV": -0.05}], "structure": {"about": "In Å, from the slab's nearest atom, with z along the outward normal.", "cell_ang": [[10.15, 0.0, 0.0], [-5.075, 8.79, 0.0], [0.0, 0.0, 28.0]], "adsorbate": ["O 1.77 -2.37 2.12", "C 0.76 -1.79 2.10", "O -0.24 -1.20 2.11"], "nearest_atoms_of_the_slab": ["H 0.00 0.00 0.00", "H 2.64 -1.52 0.00", "H 0.00 -3.03 0.00", "H 2.59 -4.41 0.00", "H -2.48 -1.49 0.00", "N 0.04 -0.03 -1.01", "N 2.59 -1.50 -1.01", "N 0.04 -2.97 -1.01", "N 2.58 -4.43 -1.01", "N -2.49 -1.50 -1.01"]}}, "as_the_other_functionals_relaxed_it": {"rev-vdW-DF2": {"lattice_longer_by_percent": 0.3, "distance_from_its_O_to_H_ang": 2.49}, "vdW-DF2": {"lattice_longer_by_percent": 2.7, "distance_from_its_O_to_H_ang": 2.54}}, "orbital_levels_from_the_vacuum_eV": {"about": "An empty level within 1.2 eV of the vacuum is left out.", "r²SCAN+rVV10": {"free_adsorbate": {"highest_filled": -9.39}}}, "runs_below": "They are those on the slab with its adsorbate, and any that ran out of memory. The references' had like inputs, and are left out with their warnings. The first steps were stopped after six on purpose, which the DFT code can call a failure.", "run_times": ["relaxations with a learned potential, and not DFT (111 atoms): 23 s on one shared H100.", "search for poses with the learned potential PET-MAD-S 1.6.0 and D3 (111 atoms): 826 s on 16 vCPUs (Intel Xeon).", "r²SCAN+rVV10 first steps from several poses in the DFT code, 3 runs (111 atoms): 885 to 1,917 s each on 8 vCPUs (AMD EPYC, Intel Xeon).", "r²SCAN+rVV10 relaxation, 2 runs (111 atoms): 172 to 539 s each on 8 vCPUs (AMD EPYC, Intel Xeon).", "r²SCAN+rVV10 forces at displaced structures, for vibrations, in the DFT code (111 atoms): 2,742 s on 8 vCPUs (Intel Xeon).", "run in the DFT code that needed more memory, 2 runs: 1,082 to 1,167 s each on 8 vCPUs (AMD EPYC, Intel Xeon).", "r²SCAN+rVV10 single point (111 atoms): 420 s on 16 vCPUs (Intel Xeon).", "r²SCAN+rVV10 single point, 4 runs (111 atoms): 734 to 1,449 s each on 8 vCPUs (AMD EPYC, Intel Xeon).", "rev-vdW-DF2 relaxation (111 atoms): 861 s on 8 vCPUs (Intel Xeon).", "rev-vdW-DF2 single point (111 atoms): 283 s on 8 vCPUs (Intel Xeon).", "vdW-DF2 relaxation (111 atoms): 328 s on 8 vCPUs (AMD EPYC).", "vdW-DF2 single point (111 atoms): 546 s on 8 vCPUs (Intel Xeon)."]}